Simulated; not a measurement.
{"series": "Crystals of Dy with 1 ligand bound by 2 N, 2 ligands bound by 5 C", "what_changes": "the ligands, or the crystal's form", "about": "These values are gathered from the members' own records, and the series may have further members that aren't given here. A pair of members is compared in the methods that have both. The methods disagree on it if two put it in opposite orders, each by more than any stated margin, and it's otherwise too close to tell if one is within that margin. Signs are counted likewise. A percentage is null where the mean size is within the margin. Agreement between methods doesn't show that they're right.", "quantities": [{"quantity": "the static energy of sublimation, in kJ/mol", "methods_and_checks": ["Plane-wave PAW DFT in VASP 6.6.1, at 520 eV, without spin–orbit coupling. rev-vdW-DF2 relaxed the crystal, with its cell and in its starting symmetry unless a mode at Γ proved clearly unstable, and the free molecule. r²SCAN-D4, r²SCAN+rVV10 and, in all but the dearest crystals, PBE0-D4 are single points on those structures. The compound is taken to stay this crystal and to evaporate whole: melting, other crystal forms, the loss of a ligand and decomposition weren't calculated, so a value doesn't show that it can be sublimed. In a check against measurements, rev-vdW-DF2 met our marks for enthalpies and temperatures, but missed our mark for changes between like compounds. They're mostly halides, carbonyls, cyclopentadienyls and β-diketonates, with no amide or alkoxide. Some vibrations, single points and gases' shapes were redone after its first scores. On 69 measured crystals the enthalpy's mean error was 13% in rev-vdW-DF2, 13% in r²SCAN-D4, 19% in r²SCAN+rVV10 and 11% in PBE0-D4, with biases of +8%, +3%, +17% and +3%. Part of that is the measurements', as two of one compound differ by 13% on average, in the 39 that have several. In rev-vdW-DF2 the change between 92 like pairs was off by 14 kJ/mol (81% of its mean size), with the right sign in 40 of the 53 changes of 10 kJ/mol or more. On 29, the kelvins at which a measured pressure is reached were off by 8%, 12%, 8% and 12%, in that order of methods, and the pressures by a mean 1.0, 1.6, 1.0 and 1.7 powers of ten. For the 16 metal-organics, hypothetical packings included, log10 of the calculated pressure over the measured one averaged +1.2, +1.9, +0.1 and +2.4, and 9 M(acac)3's entropies of sublimation were 12 to 20% too high, which r²SCAN+rVV10's high enthalpies offset. Hypothetical packings were off by 24% in 25 enthalpies and 15% in 6 temperatures, in rev-vdW-DF2. The worst temperature, ZrBr4's, was off by -44%."], "members": [{"member": "Dy(C11H24N3)(C5H5)2 (C11H24N3 is CC(C)[N-]C(=NC(C)(C)C)NC(C)C; C5H5 is c1cc[cH-]c1) in Pbca, COD 4063070", "rev-vdW-DF2": 139.0, "r²SCAN-D4": 121.0, "r²SCAN+rVV10": 143.2, "PBE0-D4": 116.2}, {"member": "Dy(C12H26N5)(C5H5)2 (C12H26N5 is CC(C)N=C(N=C(N(C)C)N(C)C)[N-]C(C)C; C5H5 is c1cc[cH-]c1) in P-1, COD 4308455", "rev-vdW-DF2": 149.8, "r²SCAN-D4": 130.5, "r²SCAN+rVV10": 155.4, "PBE0-D4": 123.0}], "agreement": {"margin": 2.0, "all methods": {"on_each_member's_sign": {"agree": 2, "disagree": 0}, "on_each_pair's_order": {"agree": 1, "disagree": 0}}, "r²SCAN-D4 against rev-vdW-DF2": {"on_each_member's_sign": {"agree": 2, "disagree": 0}, "on_each_pair's_order": {"agree": 1, "disagree": 0}, "mean_difference": -18.7, "mean_absolute_difference_as_percent_of_the_mean_size": 12.9, "mean_absolute_difference_in_changes_between_members_as_percent_of_their_mean_size": 12.0}, "r²SCAN+rVV10 against rev-vdW-DF2": {"on_each_member's_sign": {"agree": 2, "disagree": 0}, "on_each_pair's_order": {"agree": 1, "disagree": 0}, "mean_difference": 4.9, "mean_absolute_difference_as_percent_of_the_mean_size": 3.4, "mean_absolute_difference_in_changes_between_members_as_percent_of_their_mean_size": 13.0}, "PBE0-D4 against rev-vdW-DF2": {"on_each_member's_sign": {"agree": 2, "disagree": 0}, "on_each_pair's_order": {"agree": 1, "disagree": 0}, "mean_difference": -24.8, "mean_absolute_difference_as_percent_of_the_mean_size": 17.2, "mean_absolute_difference_in_changes_between_members_as_percent_of_their_mean_size": 37.0}}}]}